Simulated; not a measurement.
{"formula": "Au2SnS3", "space_group": "Cmc2_1", "property": "second-order optical susceptibility", "method": {"name": "r²SCAN perturbation theory to third order, for the electrons at low frequency with the ions held, on the structure from r²SCAN+rVV10", "program": "The DFT code, with our own scripts for the figures over directions", "known_error": "In our tests on CdTe, ZnGeP₂, GaAs and ZnO, whose gaps in r²SCAN are under 1.5 eV, the largest entries were 1.2, 1.2, 1.35 and 3.2 times those measured with infrared light (ZnO's by Zu et al., arXiv:2304.14532), and a smaller entry was far rougher."}, "notes": ["The response has local fields but no excitons, and keeps r²SCAN's own gap, which is about 1.5 eV on its k-mesh, though a mesh can miss the band edges.", "d is half of χ⁽²⁾, in Voigt's notation with x, y and z along a, b and c. Symmetry, and Kleinman's at low frequency, gives the entries that aren't listed, and all change sign in the inverted crystal.", "A powder's d is Kurtz and Perry's root mean square over orientations, which ignores phase matching. The largest d is a size, without its sign.", "Where a cation has a lone pair, as Pb, Bi and Sn can, r²SCAN can greatly overstate the polar distortion, as it did in PbTiO₃ and Sn₂P₂S₆.", "The values leave out spin–orbit coupling.", "The remaining notes are on the crystal's structure and ground state.", "The gap in r²SCAN+rVV10 is typically 20 to 30% too narrow, by our tests."], "caution": "The crystal's structure or ground state is in some doubt; see the notes after the results.", "values": {"powder_d_pm_per_V": 17.0, "largest_d_with_pump_and_harmonic_polarised_alike_pm_per_V": 25.4, "light_polarised_for_that_d": "at θ = 56° from z and φ = 90° from x", "d_pm_per_V": {"d32": -22.5, "d31": -11.5, "d33": 3.31}, "refractive_indices_for_light_polarised": {"along a": 2.326, "along b": 2.691, "along c": 2.682}, "miller_ratio_pm_per_V": 0.096}, "structure": {"cell": {"a": 11.494, "b": 8.135, "c": 6.391}, "sites": [["Au", "8b", 0.1495, 0.0057, 0], ["Sn", "4a", 0, 0.3532, 0.3381], ["S", "4a", 0, 0.3658, 0.7202], ["S", "8b", 0.1757, 0.2013, 0.2564]], "relaxed_in": "r²SCAN+rVV10", "starting_structure": "a calculated one from the Alexandria database"}, "ground_state": {"method": "r²SCAN+rVV10", "program": "dft", "energy_above_hull_meV_per_atom": 94, "magnetic_order": "none"}, "notes_on_the_results": {"notes": ["Miller's ratio is the powder's d over the cube of the mean linear susceptibility. The run bounds its own numerical error at 0.01 pm/V in an entry of d.", "The remaining notes are on the crystal's structure and ground state.", "The crystal's relaxation moved far from the starting structure.", "Learned potentials relaxed some other structures of this formula and put them higher, and DFT didn't calculate them, so one may still be lower."]}, "run_times": {"this_property": ["r²SCAN DFPT Raman tensors and χ⁽²⁾ with their ground state (12 atoms, 4×4×4 k-mesh, 6×6×6 k-mesh for the density and further k-points of its own for the field's response): 4.4 min on 16 vCPUs (Intel Xeon)."]}}